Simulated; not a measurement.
{"material": "amorphous Al₅₈Si₂₅Ti₁₁La₆ oxide", "nominal_atomic_percent": {"Al": 21.64, "La": 2.24, "O": 62.69, "Si": 9.33, "Ti": 4.1}, "how_its_cells_were_made": "The learned potential PET-MAD-S 1.6 cooled 6 melts of about 100 atoms (starting temperature 3800 to 4200 K) at 84 to 93 K/ps, with its pressure corrected to DFT's, to 45% of their starting temperature, and then to 300 K in a few ps. VASP, in r²SCAN+rVV10 without spin, then relaxed each glass's atoms and volume at 0 K. Springs kept the hot anions from pairing. So fast a quench leaves more disorder than a real glass has, and the composition may really crystallise or unmix.", "cell": "Number 6 of 6. One cell's values scatter about the glass's.", "atoms_in_the_cell": {"Al": 22, "La": 2, "O": 62, "Si": 9, "Ti": 4}, "structure": {"method": "A learned potential's quench, last relaxed in r²SCAN+rVV10 by our DFT code.", "cubic_cell_side_angstrom": 10.635, "positions_angstrom": {"Al": [[0.28, 10.3, 9.34], [9.73, 4.08, 0.57], [1.11, 7.72, 8.26], [3.54, 1.73, 3.02], [7.17, 6.16, 1.41], [3.93, 9.62, 1.49], [6.11, 8.61, 3.25], [7.68, 4.69, 6.81], [3.03, 5.49, 4.8], [7.9, 1.96, 1.24], [6.82, 10.1, 0.79], [0.19, 5.54, 6.15], [6.54, 4.95, 4.29], [4.84, 2.08, 0.53], [10.19, 2.7, 6.4], [1.0, 8.27, 0.75], [2.07, 5.65, 1.07], [6.72, 7.26, 6.86], [6.61, 1.04, 3.87], [10.61, 8.66, 5.38], [6.36, 4.81, 9.35], [4.94, 4.55, 1.46]], "La": [[4.38, 7.32, 9.93], [9.65, 6.86, 3.04]], "O": [[7.42, 9.34, 9.9], [7.29, 3.58, 8.27], [4.68, 4.85, 8.66], [1.31, 8.45, 4.05], [0.61, 8.56, 9.69], [6.38, 8.55, 5.01], [4.21, 3.06, 1.97], [9.51, 2.14, 7.85], [3.85, 0.71, 1.6], [10.62, 0.62, 2.79], [1.1, 4.12, 1.28], [8.22, 4.64, 3.83], [9.41, 2.91, 1.89], [3.8, 5.74, 0.94], [5.35, 9.07, 0.69], [3.48, 7.18, 5.33], [1.73, 4.9, 5.73], [7.26, 0.44, 5.37], [6.34, 6.2, 10.53], [1.89, 3.87, 8.4], [5.17, 7.82, 7.39], [0.88, 6.78, 1.61], [6.63, 3.53, 5.63], [3.95, 2.21, 9.66], [10.28, 4.52, 9.65], [8.48, 0.23, 1.28], [1.16, 1.86, 6.17], [4.99, 1.88, 4.29], [9.51, 10.13, 8.39], [7.29, 7.62, 2.4], [4.26, 8.74, 3.09], [2.68, 8.72, 0.75], [0.35, 10.44, 5.33], [1.86, 6.05, 9.94], [10.26, 8.95, 1.64], [10.54, 4.37, 3.57], [0.48, 6.13, 7.83], [10.28, 6.91, 5.31], [7.55, 2.27, 3.07], [2.64, 0.32, 4.01], [6.36, 1.2, 0.66], [8.95, 9.0, 4.84], [0.8, 8.84, 6.95], [8.77, 5.46, 1.21], [2.42, 5.22, 3.14], [9.49, 4.38, 6.44], [4.57, 4.53, 4.8], [7.33, 0.91, 8.5], [4.22, 2.64, 6.74], [8.54, 2.64, 10.32], [0.25, 0.44, 0.22], [5.89, 3.72, 0.19], [1.96, 2.61, 3.42], [2.83, 7.63, 8.02], [1.65, 0.27, 8.42], [3.3, 9.52, 6.19], [9.73, 2.32, 4.66], [7.2, 5.98, 8.02], [6.46, 10.27, 2.8], [7.54, 9.03, 7.17], [6.05, 5.3, 2.6], [7.02, 6.04, 5.6]], "Si": [[3.72, 7.99, 6.73], [7.94, 10.02, 8.56], [5.06, 3.08, 5.47], [1.33, 4.03, 2.9], [7.6, 9.53, 5.53], [9.05, 3.32, 3.47], [0.98, 5.05, 9.01], [10.05, 10.54, 1.47], [8.19, 2.28, 8.75]], "Ti": [[2.89, 9.11, 4.3], [0.76, 1.21, 4.26], [1.68, 0.05, 6.72], [3.66, 3.38, 8.38]]}}, "density": {"method": "The volume that VASP's r²SCAN+rVV10 gave after the learned potential's quench.", "known_error": "It was 4% from the measured density (root mean square) in 45 oxide glasses and dense films.", "g_per_cm3": 3.19}, "thermal_conductivity": {"method": "Calculated by the harmonic theory of Allen and Feldman, in r²SCAN+rVV10 without spin, by our plane-wave PAW DFT code. That relaxed the cell's atoms again at its volume, to 0.003 eV/Å, and found its force constants by perturbation theory, at 500 eV and Γ. They were interpolated to 4×4×4 wavevectors, with the long-ranged forces of the Born charges. A mode's diffusivity sums its couplings to the others by the heat flux, and we gave that sum's delta function a Gaussian's standard deviation of 1.5 meV, which is four spacings of the lower half of the modes. The modes have Bose–Einstein statistics, and the structure is frozen at every temperature. Anharmonicity, the long free paths of sound waves, any electrons' heat and a film's interfaces are left out.", "known_error": "It usually reads low, and it failed its check on films. For about 55 bulk oxide glasses at room temperature, it gave a median 0.8 of the measured value, and 0.65 to 1.1 for eight in ten. About a quarter of those were measured as diffusivities, which we multiplied by our own heat capacities. For 19 oxide and nitride films the median was 0.8 too, but that range was 0.5 to 1.6, and it predicted the changes between one laboratory's films no better than assuming none. In–Zn and In–Ga–Zn oxides read 0.45 to 0.75, and no oxide of Hf or Zr could be checked. Other temperatures are nearly unchecked, and the cold values can be much lower still, as Si₃N₄'s was at 100 K.", "at_300_k_w_per_m_k": 1.09, "along_x_y_and_z_at_300_k_w_per_m_k": [1.05, 1.02, 1.2], "by_temperature_w_per_m_k": {"100 K": 0.475, "150 K": 0.705, "200 K": 0.874, "250 K": 0.998, "300 K": 1.09, "400 K": 1.21, "500 K": 1.28, "600 K": 1.32}}, "dielectric_response": {"method": "Perturbation theory in r²SCAN+rVV10 by our DFT code, on a shifted 2×2×2 mesh, with the ions' part from the harmonic modes at Γ. One soft mode can dominate that part in a cell.", "known_error": "These weren't themselves checked against measurements. In 356 oxide cells both constants were a median 2% above those of a method in VASP, whose static constant erred by about 25% against measured oxides. That one was 1.6 to 1.8 times too high for five of nine films with much La or Zr, and only 0.4 to 0.6 of the four highest measured constants, those of Nb₂O₅, SrTa₂O₆, LaLuO₃ and a bismuth borate.", "electronic_dielectric_constant": 2.89, "static_dielectric_constant": 8.26, "mean_born_charges_e": {"Al": 2.81, "La": 4.0, "O": -1.84, "Si": 3.27, "Ti": 3.74}}, "run_times": ["r²SCAN+rVV10 relaxation, perturbation theory with a field and Allen–Feldman sums in our DFT code (99 atoms): 400 s on 16 vCPUs (AMD EPYC)."]}